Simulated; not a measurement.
{"material": "amorphous SiO₂/largely crystalline HfO₂ with an oxide layer of 75% Dy and 25% Sr", "family": "dipole layers between amorphous silica and largely crystalline hafnia", "design": {"dopant": "Dy", "codopant": "Sr", "share": 25}, "added_cations_1e14_per_cm2": {"Dy": 5.44, "Sr": 1.81}, "method": "Learned potentials made this structure. NEP89 quenched the two films, and PET-MAD relaxed them, and then, with every mass set to 25 u, melted the middle of the stack at 5000 K, held it at 3200 K for 4.5 ps, cooled it to 1400 K in 9 ps and then to 100 K, and relaxed it. r²SCAN in our DFT code at 500 eV (PAW, Γ point, dipole correction) then relaxed it for up to 12 steps, towards 0.12 eV/Å. Atoms tagged 0 stayed where the potentials put them, and those tagged 2 moved as one body. The undoped stacks' and crystalline oxides' values were calculated beforehand in our DFT code, with the same PAW files. A threshold shift is the vacuum step of a blank, which is the same stack with a layer of HfO₂, less this stack's. The learned potential is poor for open 4f shells, so it melted Y in place of Dy, and only the DFT relaxation tells the two apart. There Dy is trivalent, with its 4f electrons held in the core, so their levels are left out of the gap.", "check_against_measurements": "This method missed its check: for six elements, differences between mean shifts were 0.32 V off, where 0.25 was allowed and predicting no change gives 0.44. That supports a large change's direction, and not its size. The other quantities are unchecked. Measured with Dy alone, in other stacks: about −0.25 V from a 1 nm cap, of which an unknown share reached the interface (Van Elshocht et al., Journal of Vacuum Science and Technology B 27, 209, 2009). Measured with Sr alone, in other stacks: the most negative of five caps of unknown dose (Kirsch et al., Applied Physics Letters, 2008), whose shifts were 0.25 to 0.6 V in size (Sivasubramani et al., VLSI Symposium 2007).", "limits": "There is no silicon channel, gate metal or fixed charge, and the layer was put at the interface by hand. The potentials have no explicit long-range electrostatics. PET-MAD's energies favour large dipoles more than r²SCAN's do, so it probably exaggerates differences between layers. The slab's free faces can set its gap. The melt's height is fixed by an assumed volume for each oxide, which the added thickness mostly repeats.", "note": "This is one small glass. Its step scatters from glass to glass by 0.6 to 1.2 V, depending on the layer, so only the mean of many is a prediction. A state's shares are as our DFT code divides it among the atoms, and another division would give other shares.", "caution": "Some of these results are doubtful; see the notes after them.", "zero_of_the_shifts": "The blank only adds HfO₂ to HfO₂, which should shift nothing, yet its vacuum step lies 0.26 ± 0.05 V from that of the stack with no layer, for an unknown cause. So the zero of these shifts is unsure by about that much, and those from the blank were mostly more negative than the measured ones.", "threshold_shift_of_all_cells_V": {"mean": -0.654, "standard_error": 0.077, "cells": 128, "mean_from_the_stack_with_no_layer": -0.39}, "r2SCAN": {"vacuum_step_hafnia_less_silica_eV": -0.796, "slab_gap_eV": 3.932, "highest_filled_state_shares": {"Si": 0.0, "O": 0.94, "Hf": 0.05, "Dy": 0.01, "Sr": 0.0}, "lowest_empty_state_shares": {"Si": 0.0, "O": 0.4, "Hf": 0.59, "Dy": 0.0, "Sr": 0.0}, "threshold_shift_V": -0.82, "largest_force_left_eV_per_angstrom": 0.099, "dopants": {"Dy": {"effective_coordination_number": 4.92, "oxygen_bond_angstrom": 2.231, "share_of_its_oxygens_on_Si": 0.48, "share_of_its_oxygens_on_Hf": 0.48}, "Sr": {"effective_coordination_number": 5.62, "oxygen_bond_angstrom": 2.563, "share_of_its_oxygens_on_Si": 0.17, "share_of_its_oxygens_on_Hf": 0.83}}, "Si_O_Si_bridges": 43, "oxygens_on_one_Si": 10, "O_O_bonds": 0}, "structure_from_the_learned_potentials": {"cell_angstrom": [10.5, 10.5, 29.0], "elements": "Si O Si O O O O O O Si O O O O Si Si O Si O Si O O O O Si O Si Si O O Si O O Si Si Si O O O Si O Si O O O Si Si Si Si O O O O O O O O O O O Si Si O O Si O O Si O O O O Hf O O O O O O O O O O O Hf Hf Hf O Hf O O O O O Hf Hf O O Hf O Hf O O O Hf O O O O Hf Hf O O Hf O O O O Hf Hf O O Hf Hf O O Hf O O Hf O O O Hf Hf O O O Hf O Hf O Hf O Dy O O Dy Dy O O Dy Sr O Dy Sr O O Dy O O O O", "tags": "1110101011001010111000011000011000001001101011011110011011100010000111001111212221121112122211122121222212112221222121112112111221111221122122221111111111111111111", "positions_angstrom": [[4.784, 10.177, 12.898], [10.471, 0.901, 10.434], [2.494, 8.788, 11.682], [9.895, 1.526, 6.293], [8.228, 2.357, 14.304], [2.95, 8.216, 5.571], [3.713, 8.928, 12.754], [3.954, 6.67, 8.996], [4.006, 8.304, 19.39], [0.135, 0.418, 12.009], [7.539, 0.433, 5.524], [5.524, 9.154, 5.496], [1.717, 7.349, 11.783], [8.316, 4.594, 7.936], [6.817, 8.922, 11.017], [4.426, 3.384, 8.819], [3.209, 2.928, 12.75], [7.269, 4.366, 9.14], [1.762, 2.681, 10.591], [0.412, 2.685, 6.836], [1.203, 8.597, 7.482], [1.874, 0.763, 8.46], [1.94, 2.366, 6.42], [7.415, 5.776, 9.995], [8.206, 6.166, 11.338], [10.326, 4.081, 6.271], [7.068, 9.426, 5.966], [8.041, 10.284, 8.566], [0.317, 2.795, 8.465], [5.614, 8.364, 10.103], [1.634, 2.983, 12.186], [9.375, 7.399, 7.516], [2.1, 6.208, 7.065], [9.219, 7.242, 5.899], [4.06, 9.236, 6.225], [2.875, 1.327, 7.27], [0.777, 1.735, 12.83], [3.12, 4.274, 8.49], [8.546, 5.795, 5.574], [8.875, 3.044, 15.635], [6.284, 9.655, 12.384], [1.636, 7.568, 6.292], [7.761, 7.73, 11.625], [5.764, 4.244, 8.465], [8.044, 5.08, 12.528], [4.511, 2.345, 11.869], [8.265, 1.59, 6.401], [4.252, 8.243, 9.243], [0.663, 6.861, 10.637], [4.525, 3.01, 10.401], [7.635, 10.003, 10.106], [0.289, 7.352, 5.366], [3.415, 0.221, 6.226], [9.874, 6.172, 11.328], [3.076, 8.897, 10.165], [9.588, 9.929, 8.23], [5.799, 2.658, 12.761], [4.852, 0.353, 14.329], [9.265, 0.008, 12.666], [7.849, 1.303, 7.98], [10.303, 8.498, 8.28], [2.657, 5.803, 8.54], [1.441, 5.899, 9.611], [7.112, 9.356, 7.598], [8.732, 4.411, 6.392], [4.313, 8.902, 7.777], [8.168, 8.371, 5.365], [0.989, 1.741, 9.482], [4.293, 0.741, 11.739], [0.056, 8.126, 9.827], [4.19, 2.051, 7.916], [7.878, 3.098, 5.9], [5.139, 7.466, 15.908], [7.751, 6.372, 19.574], [0.757, 5.922, 20.047], [10.041, 6.257, 17.584], [0.75, 4.25, 23.634], [7.563, 0.691, 19.861], [4.252, 4.251, 23.634], [0.751, 9.5, 23.635], [9.503, 1.841, 21.625], [2.505, 0.423, 18.024], [0.707, 0.666, 20.023], [7.751, 9.498, 23.634], [9.741, 7.117, 19.276], [4.197, 4.331, 17.579], [5.811, 7.157, 19.417], [4.253, 9.499, 23.635], [2.518, 6.844, 19.509], [6.002, 9.816, 21.815], [6.0, 1.843, 21.625], [9.503, 9.816, 21.814], [9.567, 3.906, 18.241], [5.546, 6.266, 17.527], [0.765, 4.41, 17.266], [2.501, 8.349, 23.206], [4.248, 7.059, 23.572], [2.508, 3.419, 16.586], [9.502, 3.099, 23.207], [5.995, 3.842, 18.277], [4.252, 5.684, 22.104], [7.754, 4.25, 23.635], [7.754, 7.057, 23.575], [4.253, 1.809, 23.582], [9.542, 2.352, 19.5], [2.501, 4.568, 21.816], [7.618, 10.362, 15.949], [4.326, 0.626, 20.009], [9.503, 4.563, 21.812], [6.002, 3.099, 23.208], [9.503, 8.348, 23.206], [9.486, 0.967, 18.046], [0.752, 7.057, 23.579], [4.253, 0.437, 22.109], [2.496, 7.095, 21.621], [4.315, 5.833, 19.976], [0.753, 1.808, 23.581], [7.779, 3.237, 19.884], [6.068, 2.229, 19.511], [0.455, 10.037, 18.231], [2.504, 1.846, 21.627], [8.684, 4.684, 15.537], [7.725, 10.324, 17.933], [2.502, 3.101, 23.21], [9.891, 7.656, 14.371], [1.148, 8.228, 18.876], [2.486, 1.798, 19.548], [6.003, 4.566, 21.817], [6.003, 7.092, 21.623], [4.383, 9.942, 18.252], [9.151, 8.936, 18.551], [4.86, 3.654, 15.754], [1.101, 3.084, 19.03], [7.753, 0.434, 22.108], [0.751, 5.686, 22.105], [6.275, 8.855, 18.357], [3.96, 3.045, 19.136], [7.752, 1.807, 23.577], [0.753, 0.436, 22.108], [0.638, 9.86, 16.316], [7.754, 5.683, 22.106], [9.505, 7.092, 21.623], [6.002, 8.349, 23.205], [2.503, 9.82, 21.818], [7.773, 4.831, 17.686], [7.77, 2.656, 16.763], [7.636, 3.187, 10.144], [8.306, 9.091, 14.256], [9.927, 5.62, 13.971], [6.672, 7.784, 14.834], [2.526, 5.694, 17.856], [7.822, 2.871, 12.222], [1.764, 1.228, 15.524], [5.795, 0.945, 17.768], [6.17, 1.798, 15.479], [1.487, 7.661, 15.93], [1.14, 4.338, 12.854], [3.972, 8.951, 16.541], [2.949, 4.519, 14.621], [10.46, 2.815, 15.906], [1.078, 5.352, 15.41], [3.757, 6.432, 15.008], [1.386, 9.885, 12.05]]}, "structure_after_r2SCAN": {"cell_angstrom": [10.5, 10.5, 29.0], "elements": "Si O Si O O O O O O Si O O O O Si Si O Si O Si O O O O Si O Si Si O O Si O O Si Si Si O O O Si O Si O O O Si Si Si Si O O O O O O O O O O O Si Si O O Si O O Si O O O O Hf O O O O O O O O O O O Hf Hf Hf O Hf O O O O O Hf Hf O O Hf O Hf O O O Hf O O O O Hf Hf O O Hf O O O O Hf Hf O O Hf Hf O O Hf O O Hf O O O Hf Hf O O O Hf O Hf O Hf O Dy O O Dy Dy O O Dy Sr O Dy Sr O O Dy O O O O", "tags": "1110101011001010111000011000011000001001101011011110011011100010000111001111212221121112122211122121222212112221222121112112111221111221122122221111111111111111111", "positions_angstrom": [[4.754, 10.158, 12.84], [10.44, 0.893, 10.383], [2.481, 8.772, 11.644], [9.895, 1.526, 6.293], [8.3, 2.24, 14.161], [2.95, 8.216, 5.571], [3.711, 8.89, 12.7], [3.954, 6.67, 8.996], [4.04, 8.276, 19.138], [0.126, 0.398, 11.944], [7.539, 0.433, 5.524], [5.524, 9.154, 5.496], [1.684, 7.348, 11.769], [8.316, 4.594, 7.936], [6.805, 8.932, 11.009], [4.426, 3.384, 8.819], [3.198, 2.823, 12.704], [7.259, 4.377, 9.123], [1.82, 2.612, 10.526], [0.412, 2.685, 6.836], [1.203, 8.597, 7.482], [1.874, 0.763, 8.46], [1.94, 2.366, 6.42], [7.382, 5.795, 9.958], [8.174, 6.168, 11.301], [10.326, 4.081, 6.271], [7.068, 9.426, 5.966], [8.041, 10.284, 8.566], [0.317, 2.795, 8.465], [5.602, 8.376, 10.1], [1.638, 2.945, 12.096], [9.375, 7.399, 7.516], [2.1, 6.208, 7.065], [9.219, 7.242, 5.899], [4.06, 9.236, 6.225], [2.875, 1.327, 7.27], [0.724, 1.744, 12.744], [3.12, 4.274, 8.49], [8.546, 5.795, 5.574], [8.956, 2.933, 15.48], [6.272, 9.671, 12.367], [1.636, 7.568, 6.292], [7.748, 7.732, 11.6], [5.764, 4.244, 8.465], [8.006, 5.06, 12.464], [4.516, 2.282, 11.827], [8.265, 1.59, 6.401], [4.246, 8.24, 9.238], [0.643, 6.85, 10.619], [4.539, 3.02, 10.399], [7.626, 10.007, 10.098], [0.289, 7.352, 5.366], [3.415, 0.221, 6.226], [9.84, 6.148, 11.269], [3.044, 8.88, 10.125], [9.588, 9.929, 8.23], [5.81, 2.573, 12.726], [4.704, 0.376, 14.252], [9.27, -0.083, 12.568], [7.849, 1.303, 7.98], [10.303, 8.498, 8.28], [2.657, 5.803, 8.54], [1.43, 5.9, 9.594], [7.112, 9.356, 7.598], [8.732, 4.411, 6.392], [4.313, 8.902, 7.777], [8.168, 8.371, 5.365], [0.98, 1.718, 9.454], [4.3, 0.689, 11.632], [0.047, 8.129, 9.824], [4.19, 2.051, 7.916], [7.878, 3.098, 5.9], [5.153, 7.424, 15.663], [7.773, 6.34, 19.262], [0.78, 5.892, 19.738], [10.076, 6.242, 17.268], [0.761, 4.192, 23.329], [7.551, 0.614, 19.583], [4.263, 4.192, 23.329], [0.762, 9.441, 23.33], [9.514, 1.783, 21.32], [2.535, 0.39, 17.71], [0.743, 0.602, 19.72], [7.763, 9.44, 23.329], [9.759, 7.07, 18.961], [4.218, 4.315, 17.401], [5.828, 7.118, 19.133], [4.264, 9.441, 23.33], [2.531, 6.842, 19.224], [6.014, 9.758, 21.51], [6.011, 1.785, 21.32], [9.514, 9.758, 21.509], [9.591, 3.943, 18.063], [5.561, 6.212, 17.262], [0.795, 4.371, 17.051], [2.512, 8.29, 22.9], [4.26, 7.001, 23.267], [2.57, 3.378, 16.403], [9.514, 3.041, 22.902], [6.015, 3.791, 18.03], [4.263, 5.626, 21.799], [7.765, 4.191, 23.33], [7.765, 6.999, 23.27], [4.264, 1.751, 23.277], [9.558, 2.315, 19.225], [2.513, 4.51, 21.511], [7.611, 10.347, 15.707], [4.327, 0.566, 19.708], [9.514, 4.505, 21.507], [6.013, 3.04, 22.903], [9.514, 8.29, 22.901], [9.5, 0.926, 17.782], [0.763, 6.999, 23.274], [4.264, 0.379, 21.804], [2.507, 7.036, 21.316], [4.325, 5.784, 19.655], [0.764, 1.75, 23.276], [7.789, 3.167, 19.615], [6.071, 2.179, 19.235], [0.467, 10.004, 17.917], [2.515, 1.788, 21.322], [8.763, 4.572, 15.344], [7.742, 10.279, 17.678], [2.513, 3.042, 22.904], [9.945, 7.58, 14.205], [1.175, 8.195, 18.535], [2.505, 1.745, 19.255], [6.014, 4.508, 21.512], [6.014, 7.034, 21.318], [4.406, 9.891, 17.969], [9.173, 8.888, 18.231], [4.91, 3.653, 15.557], [1.118, 3.038, 18.776], [7.764, 0.376, 21.802], [0.763, 5.628, 21.8], [6.286, 8.796, 18.045], [3.988, 3.014, 18.945], [7.763, 1.749, 23.272], [0.765, 0.378, 21.803], [0.648, 9.841, 16.004], [7.765, 5.625, 21.8], [9.516, 7.033, 21.318], [6.013, 8.291, 22.9], [2.514, 9.762, 21.513], [7.775, 4.782, 17.423], [7.823, 2.593, 16.598], [7.636, 3.177, 10.086], [8.377, 9.026, 14.129], [9.991, 5.552, 13.816], [6.686, 7.752, 14.596], [2.546, 5.691, 17.578], [7.824, 2.882, 12.159], [1.952, 1.151, 15.306], [5.797, 0.907, 17.485], [6.198, 1.793, 15.282], [1.526, 7.606, 15.724], [1.175, 4.347, 12.651], [3.946, 8.876, 16.293], [3.029, 4.477, 14.453], [10.538, 2.73, 15.755], [1.145, 5.279, 15.195], [3.787, 6.411, 14.741], [1.417, 9.916, 12.0]]}, "notes_on_the_results": {"known_limit": "Where our DFT code holds a lanthanide's 4f shell in the core, it uses pslibrary's PAW files with an added f projector. That projector was set by agreement with VASP, so a repeat in VASP isn't wholly independent. "}, "run_times": ["melt and quench of 2 cells with the learned potential PET-MAD, 64 runs (163 atoms): 3,008 to 5,317 s each on 4 vCPUs (AMD EPYC, Intel Xeon).", "r²SCAN relaxation in our DFT code, 128 runs (163 atoms): 132 to 800 s each on 16 vCPUs (AMD EPYC, Intel Xeon).", "HSE06 single point in our DFT code, 4 runs (163 atoms): 485 to 1,202 s each on 16 vCPUs (AMD EPYC, Intel Xeon)."]}